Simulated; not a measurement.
{"formula": "Mg2TaRh5B2", "space_group": "P4/mbm", "property": "Bader charges", "method": {"name": "r²SCAN, with Bader's analysis of the density", "program": "our DFT code", "known_error": "In our tests on over 100 crystals, our DFT code's and VASP's mean charges of an element differed by 0.01 e in the median, and by about 0.3 e at most, in perchlorates, where our DFT code's match a calculation with all the electrons."}, "notes": ["Sites are numbered by element in the order of the structure's list, and are given only where an element's atoms differ by 0.05 e or more.", "A Bader charge is not an oxidation state: in a salt it's usually smaller, and in an alloy it also counts how the atoms share the space.", "Our own script averages the atoms' charges, and gives any maximum of the density on a bond between two like atoms of a non-metal or metalloid to those atoms.", "Electrons between the atoms, as in an electride, count as an atom's unless the density has a maximum there.", "The values leave out spin–orbit coupling."], "values": {"mean_charges_e": {"Mg": 1.64, "Ta": 1.37, "Rh": -0.89, "B": -0.09}, "charges_of_unlike_sites_e": {"Rh1": -0.68, "Rh2": -0.95}, "mean_basin_volumes_Å3": {"Mg": 5.4, "Ta": 13.0, "Rh": 18.7, "B": 7.8}}, "structure": {"cell": {"a": 9.442, "c": 2.984}, "sites": [["Mg", "4g", 0.1762, 0.6762, 0], ["Ta", "2a", 0, 0, 0], ["Rh", "2c", 0, 0.5, 0.5], ["Rh", "8j", 0.0718, 0.2182, 0.5], ["B", "4g", 0.3795, 0.8795, 0]], "relaxed_in": "r²SCAN", "starting_structure": "a calculated one from the Alexandria database"}, "ground_state": {"method": "r²SCAN", "program": "our DFT code", "energy_above_hull_meV_per_atom": 29, "magnetic_order": "none"}, "run_times": {"this_property": ["Our DFT code, r²SCAN single point with Bader charges (20 atoms, 324 k-points): 60 s on 16 vCPUs (Intel Xeon)."]}}